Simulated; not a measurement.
{"formula": "Ca7RhN6", "space_group": "Ibam", "property": "relaxed structure and formation energy", "method": {"name": "r²SCAN", "program": "dft", "known_error": "On compounds other than oxides and halides in our tests, it missed measured formation enthalpies by 0.06 eV per atom and volumes by 1.6% on average. Its competing phases and elements may have used any of our builds. Put on one zero, their energies agreed within 0.13 meV per atom in nine of ten, but about one magnetic run in fifty ended in another state."}, "notes": ["A learned potential took the relaxation's first steps, and DFT finished it. No distortion of lower symmetry was looked for, except any that an order of spins or orbitals brings, so the crystal may be unstable against one.", "The hull is built from a list of measured and predicted phases of these elements, in the same method. Most of those were relaxed by a learned potential and then loosely by DFT, which in a few left the potential's cell as it was.", "In our tests the cohesive energies of 22 transition metals missed by 0.4 eV per atom on average, and a compound carries its elements' errors in proportion.", "A label such as Ca1 counts that element's sites, in the structure's order.", "The formation energy is relative to fcc Ca, fcc Rh and N₂ molecules.", "Our list of phases has no other structure of this formula, so none was compared.", "The relaxed crystal is itself among the listed phases, one from the Materials Project.", "Its gap is called direct or indirect in the zone of the magnetic cell, which is twice as large as the crystal's primitive cell and folds its bands.", "The calculation leaves out spin–orbit coupling, which is strong on Rh, and can change or remove the moments, and with them the order and any gap.", "r²SCAN can choose the wrong magnetic order, or give one to a crystal that really has none."], "caution": "Some of these results are doubtful; see the notes after them.", "structure": {"cell": {"a": 6.352, "b": 11.639, "c": 12.138}, "sites": [["Ca", "4a", 0, 0, 0.25], ["Ca", "8j", 0.2215, 0.0485, 0], ["Ca", "16k", 0.127, 0.2819, 0.1312], ["Rh", "4b", 0.5, 0, 0.25], ["N", "8j", 0.1108, 0.8504, 0], ["N", "16k", 0.2027, 0.3832, 0.3064]], "relaxed_in": "r²SCAN", "before_relaxation": {"source": "a calculated one from the Materials Project", "space_group": "Ibam", "cell": {"a": 6.346, "b": 11.765, "c": 12.31}, "sites": [["Ca", "4a", 0, 0, 0.25], ["Ca", "8j", 0.2225, 0.0479, 0], ["Ca", "16k", 0.1309, 0.2816, 0.1306], ["Rh", "4b", 0.5, 0, 0.25], ["N", "8j", 0.1097, 0.8514, 0], ["N", "16k", 0.1963, 0.3825, 0.3097]]}}, "values": {"formation_energy_eV_per_atom": -0.773, "energy_above_hull_meV_per_atom": 88, "cohesive_energy_eV_per_atom": 4.26, "band_gap_eV": 0.41, "gap_is_direct": false, "least_direct_gap_eV": 0.42, "density_g_per_cm3": 3.46, "volume_Å3_per_atom": 16.03, "magnetic_order": "antiferromagnetic", "kind_of_order_is_decided_in_this_method": true, "net_moment_μB_per_formula_unit": 0.0, "dimensions_of_bonding": 3, "is_polar": false, "nearest_neighbours_Å": {"Rh–N": 1.99, "Ca–N": 2.33}, "neighbours": {"Ca1": "4 N at 2.43 Å [CaN₄, with angles of 78, 112 and 147°]", "Ca2": "4 N (1 at 2.41, 1 at 2.42 and 2 at 2.53 Å) [CaN₄, with angles of 91, 102, 111 and 137°]", "Ca3": "5 N at 2.33 to 2.68 Å", "Rh": "4 N at 1.99 Å [RhN₄, with angles of 94, 100 and 140°]", "N1": "6 Ca at 2.41 to 2.68 Å", "N2": "1 Rh at 1.99 Å and 5 Ca at 2.33 to 2.53 Å"}, "shortest_distances_of_other_pairs_Å": {"Ca–Rh": 3.03, "Ca–Ca": 3.03}, "lowest_mixture_of_other_formulas": [{"formula": "CaN", "space_group": "C2/m", "share_of_atoms": 0.429, "formation_energy_eV_per_atom": -0.856, "structure_is_by_analogy": true}, {"formula": "Ca3N2", "space_group": "Ia-3", "share_of_atoms": 0.357, "formation_energy_eV_per_atom": -0.953, "structure_is_from": "the Materials Project"}, {"formula": "CaRhN", "space_group": "P4_2/mmc", "share_of_atoms": 0.214, "formation_energy_eV_per_atom": -0.718, "structure_is_from": "Alexandria"}], "energy_above_that_mixture_meV_per_atom": 88}, "notes_on_the_results": {"notes": ["Through its 4 N, Ca1 shares edges with 2 Rh, and corners with 16 Ca (Ca–N–Ca 86 to 174°). Through its 4 N, Ca2 shares edges with 3 Ca, and corners with 12 Ca (Ca–N–Ca 86 to 170°) and 2 Rh. Through its 5 N, Ca3 shares edges with 6 Ca and 1 Rh, and corners with 10 Ca (Ca–N–Ca 91 to 174°) and 1 Rh. Through its 4 N, Rh shares edges with 6 Ca, and corners with 8 Ca.", "Without a U, the gap in r²SCAN of a compound with moments on an open d shell can be several times too narrow."]}, "run_times": {"relaxation_and_ground_state": ["The learned potential PET-MAD, first guess at the structure, which DFT may not use (28 atoms): 14 s on 4 vCPUs (AMD EPYC).", "r²SCAN single point (28 atoms, 24 k-points, spin-polarised): 28 s on 4 vCPUs (AMD EPYC).", "r²SCAN single point, 25 runs: from 13 s (28 atoms, 144 k-points, light settings) to 72 s (56 atoms, 80 k-points, spin-polarised, light settings) on 16 vCPUs (AMD EPYC), summing to 15 min.", "r²SCAN relaxation, 5 runs (spin-polarised): from 19 s (28 atoms, 45 k-points, 4 steps) to 1.9 min (28 atoms, 96 k-points, 9 steps) on 16 vCPUs (AMD EPYC), summing to 4.5 min.", "r²SCAN single point with band energies, 2 runs (56 atoms, 45 k-points, spin-polarised): 98 s (bands at 62 k-points) and 3.2 min (bands at 74 k-points) on 16 vCPUs (AMD EPYC).", "Together these used 6.5 vCPU-hours."]}}